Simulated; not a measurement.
{"formula": "PdCu6Sn", "space_group": "P-6m2", "property": "Mössbauer parameters", "of": {"nucleus": "119Sn"}, "method": {"name": "r²SCAN", "program": "dft", "known_error": "In our tests its isomer shifts missed 27 measured ones by 0.12 mm/s on average, and its splittings were typically a quarter off, and too large for tin(II)."}, "notes": ["The parameters are for atoms at rest. Velocities are for the γ ray of 23.87 keV. The splitting has the sign of eQVzz, for the excited level's tabulated quadrupole moment Q of −132 mb (Stone, IAEA, INDC(NDS)-0833, 2021).", "The isomer shift is against CaSnO₃ or SnO₂, from the density at the nucleus by a straight line that is fitted to the measured shifts of 27 sites. How well it ranks similar crystals hasn't been tested.", "Spin–orbit coupling is left out, which can move the gradients at and beside Sn. In our tests it moved some heavy elements' by next to nothing, and Bi's in Bi₂Se₃ by over half."], "caution": "Some of these results are doubtful; see the notes after them.", "values": {"sites": {"Sn": {"isomer_shift_mm_per_s": 1.63, "quadrupole_splitting_mm_per_s": -0.05}}}, "structure": {"cell": {"a": 5.315, "c": 4.29}, "sites": [["Pd", "1a", 0, 0, 0], ["Cu", "3j", 0.5088, 0.4912, 0], ["Cu", "3k", 0.8294, 0.1706, 0.5], ["Sn", "1d", "1/3", "2/3", 0.5]], "relaxed_in": "r²SCAN", "starting_structure": "a calculated one from the Alexandria database"}, "ground_state": {"method": "r²SCAN", "program": "dft", "energy_above_hull_meV_per_atom": 96, "magnetic_order": "none"}, "notes_on_the_results": {"notes": ["At Sn, a coarser mesh of k-points changes the quadrupole splitting by 0.04 mm/s.", "So its gradient, in 10²¹ V/m², isn't given as a value: Vzz = +0.56 along c and η = 0.", "By Löwdin's projections, Sn's valence shell holds 1.53 s and 3.38 p electrons, of which the p orbital along the axis of Vzz holds 1.15 electrons, and the two across it 1.12 each on average. These counts move charge from anions to cations, so they compare only between sites with like neighbours, and to about 0.03 electron. In our tests an imbalance of under 0.2 electron followed the gradient poorly. In a few test crystals an s electron was worth about +3.6 mm/s of shift, and a p electron −0.4."]}, "run_times": {"this_property": ["r²SCAN single point with electric field gradients (8 atoms, 4,864 k-points): 26 s on 16 vCPUs (AMD EPYC).", "r²SCAN single point with electric field gradients (8 atoms, 2,160 k-points): 36 s on 4 vCPUs (AMD EPYC).", "r²SCAN single point (8 atoms, 1,200 k-points): 39 s on 4 vCPUs (AMD EPYC).", "Together these used 12 vCPU-minutes."]}}